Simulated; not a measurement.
{"formula": "AgCrSnSe2S2", "space_group": "Imm2", "property": "Raman spectrum", "method": {"name": "harmonic modes at Γ, from force constants by displacements in r²SCAN", "program": "The DFT code, with our own scripts for the modes and their symmetries", "known_error": "In our tests on 11 magnets with a gap, ten of them with a U, half of 62 measured Raman lines were met within 1.2%, and nine in ten within 3.8%."}, "notes": ["Only a few kinds of bond are examined in naming a mode's motion, so it may also stretch others.", "Scattering by magnons is left out.", "The values leave out spin–orbit coupling.", "The remaining notes are on the crystal's structure and ground state.", "r²SCAN can choose the wrong magnetic order, or give one to a crystal that really has none."], "caution": "The crystal's structure or ground state is in some doubt; see the notes after the results.", "structure": {"cell": {"a": 7.512, "b": 7.753, "c": 10.698}, "sites": [["Ag", "2a", 0, 0, 0], ["Ag", "2b", 0, 0.5, 0.2834], ["Cr", "4c", 0.2411, 0, 0.3981], ["Sn", "4d", 0, 0.2444, 0.6402], ["Se", "4c", 0.2554, 0, 0.1595], ["Se", "4d", 0, 0.2854, 0.8897], ["S", "4c", 0.2367, 0, 0.6271], ["S", "4d", 0, 0.2139, 0.4013]], "relaxed_in": "r²SCAN", "starting_structure": "a calculated one from the Materials Project"}, "values": {"lines_allowed_by_symmetry": 39, "strongest_line_cm-1": null, "strongest_line_percent_of_area": null, "strongest_line_efficiency_1e-9_per_cm_per_sr": null, "total_efficiency_1e-9_per_cm_per_sr": null, "lines": [{"frequency_cm-1": 62, "symmetry": "A2", "kinetic_energy_and_motion": "Sn 66%, Se 27%"}, {"frequency_cm-1": 64, "symmetry": "B1", "kinetic_energy_and_motion": "Ag 89%"}, {"frequency_cm-1": 66, "symmetry": "A1", "kinetic_energy_and_motion": "Ag 78%"}, {"frequency_cm-1": 67, "symmetry": "B2", "kinetic_energy_and_motion": "Ag 40%, Sn 36%, Se 17%"}, {"frequency_cm-1": 69, "symmetry": "B2", "kinetic_energy_and_motion": "Sn 39%, Ag 27%, Se 24%"}, {"frequency_cm-1": 71, "symmetry": "B1", "kinetic_energy_and_motion": "Ag 66%, Se 19%"}, {"frequency_cm-1": 74, "symmetry": "A1", "kinetic_energy_and_motion": "Ag 71%, Se 17%"}, {"frequency_cm-1": 78, "symmetry": "B2", "kinetic_energy_and_motion": "Ag 67%, Se 18%"}, {"frequency_cm-1": 84, "symmetry": "B1", "kinetic_energy_and_motion": "Se 49%, Cr 23%"}, {"frequency_cm-1": 120, "symmetry": "A1", "kinetic_energy_and_motion": "Sn 54%, Se 30%"}, {"frequency_cm-1": 124, "symmetry": "A2", "kinetic_energy_and_motion": "Se 65%, Sn 20%"}, {"frequency_cm-1": 144, "symmetry": "B2", "kinetic_energy_and_motion": "Se 72%, Sn 20%"}, {"frequency_cm-1": 149, "symmetry": "A2", "kinetic_energy_and_motion": "Se 76%"}, {"frequency_cm-1": 158, "symmetry": "B1", "kinetic_energy_and_motion": "Se 52%, Sn 31%"}, {"frequency_cm-1": 164, "symmetry": "A1", "kinetic_energy_and_motion": "Se 52%, Sn 31%"}, {"frequency_cm-1": 167, "symmetry": "B2", "kinetic_energy_and_motion": "Sn 42%, Ag 22%, Se 21%"}, {"frequency_cm-1": 172, "symmetry": "A1", "kinetic_energy_and_motion": "Se 48%, Sn 35%"}, {"frequency_cm-1": 177, "symmetry": "B1", "kinetic_energy_and_motion": "Se 40%, S 33%, Cr 21%"}, {"frequency_cm-1": 183, "symmetry": "A2", "kinetic_energy_and_motion": "S 43%, Cr 29%, Se 24%"}, {"frequency_cm-1": 187, "symmetry": "B2", "kinetic_energy_and_motion": "Se 45%, S 29%, Cr 19%"}, {"frequency_cm-1": 189, "symmetry": "A1", "kinetic_energy_and_motion": "Se 47%, S 26%, Cr 22%"}, {"frequency_cm-1": 194, "symmetry": "B1", "kinetic_energy_and_motion": "Se 56%, S 23%"}, {"frequency_cm-1": 213, "symmetry": "A1", "kinetic_energy_and_motion": "Se 58%, S 21%; stretches Ag–Se"}, {"frequency_cm-1": 220, "symmetry": "B2", "kinetic_energy_and_motion": "S 62%, Se 23%"}, {"frequency_cm-1": 229, "symmetry": "B1", "kinetic_energy_and_motion": "S 39%, Se 33%"}, {"frequency_cm-1": 230, "symmetry": "B2", "kinetic_energy_and_motion": "Se 41%, S 40%"}, {"frequency_cm-1": 233, "symmetry": "A1", "kinetic_energy_and_motion": "Se 77%"}, {"frequency_cm-1": 239, "symmetry": "A2", "kinetic_energy_and_motion": "S 72%, Cr 18%"}, {"frequency_cm-1": 244, "symmetry": "B1", "kinetic_energy_and_motion": "S 49%, Cr 41%"}, {"frequency_cm-1": 256, "symmetry": "A2", "kinetic_energy_and_motion": "S 65%, Cr 31%; stretches Cr–S"}, {"frequency_cm-1": 258, "symmetry": "A1", "kinetic_energy_and_motion": "S 88%"}, {"frequency_cm-1": 260, "symmetry": "A1", "kinetic_energy_and_motion": "S 34%, Cr 32%, Se 23%"}, {"frequency_cm-1": 275, "symmetry": "B1", "kinetic_energy_and_motion": "S 58%, Cr 39%; stretches Cr–S"}, {"frequency_cm-1": 279, "symmetry": "B2", "kinetic_energy_and_motion": "S 66%, Cr 27%"}, {"frequency_cm-1": 281, "symmetry": "A1", "kinetic_energy_and_motion": "Cr 57%, S 42%; stretches Cr–S"}, {"frequency_cm-1": 304, "symmetry": "B1", "kinetic_energy_and_motion": "S 60%, Cr 27%; stretches Cr–S"}, {"frequency_cm-1": 313, "symmetry": "A1", "kinetic_energy_and_motion": "S 54%, Cr 35%; stretches Cr–S"}, {"frequency_cm-1": 318, "symmetry": "B2", "kinetic_energy_and_motion": "S 62%, Cr 29%; stretches Cr–S"}, {"frequency_cm-1": 337, "symmetry": "A1", "kinetic_energy_and_motion": "S 97%"}], "optical_modes_by_where_symmetry_allows_them": {"Raman": "6A2", "Raman and infrared": "13A1 + 10B1 + 10B2"}}, "ground_state": {"method": "r²SCAN", "program": "dft", "energy_above_hull_meV_per_atom": 12, "magnetic_order": "antiferromagnetic"}, "notes_on_the_results": {"notes": ["The lines' areas aren't calculated. The DFT code gives a magnet's only in a GGA, and in PBEsol without a U this one has no gap, or almost none.", "A separate calculation of its harmonic spectrum, by frozen waves, found no imaginary mode at its own wavevectors.", "The remaining notes are on the crystal's structure and ground state.", "Without a U, the gap in r²SCAN of a compound with moments on an open d shell can be several times too narrow."]}, "run_times": {"this_property": ["r²SCAN finite-difference Γ-point phonons with their ground state (28 atoms, 72 k-points, spin-polarised): 25 min on 16 vCPUs (AMD EPYC).", "PBEsol single point (28 atoms, 3×3×3 k-mesh, spin-polarised): 52 s on 4 vCPUs (Intel Xeon).", "Together these used 6.7 vCPU-hours."]}}